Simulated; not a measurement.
{"formula": "V2O5", "space_group": "C2/m", "property": "point defect", "of": {"defect": "F on O's site", "site": ["O", "4i", 0.1467, 0, 0.4811]}, "method": {"name": "DD-RSH-CAM supercell at one k-point, with the atoms held where r²SCAN+rVV10 left them after a search in PBEsol, and corrected for its size", "program": "Our DFT code for the hybrid's energies, with VASP 6.6.1 for the search and the defect's orbitals, our DFT code for the band gap and the permittivities, and pydefect 0.10.1 for the correction", "known_error": "Seventeen donors' levels were 0.19 eV from measured ones on average, but the six deeper than 0.1 eV were 0.4 off and the worst 1.7. Those checks against measurement, and any on this hybrid's levels in the notes, took its energies from VASP, and weren't repeated with our DFT code's, which are used here."}, "notes": ["Charges from +1 to −1 were calculated, in a supercell of 70 atoms whose images lie 10.4 Å apart. There, at one mean-value k-point, away from Γ, VASP relaxed nine defect structures with PBEsol, and then, with r²SCAN+rVV10, the best at each charge that the defect held. A relaxation stops, often at its first step in the second functional, once it is predicted to gain under 4 meV more in the first or 8 meV in the second, and that gain is counted. One that runs out of steps may have up to 50 meV left. The size correction (after Kumagai and Oba) uses a static permittivity of 5 to 25 by axis. Of three sites it is on the one that is lowest at a charge of +1, by 0.32 and 0.39 eV in PBEsol. Its other charges were started only there, and on another site its levels may differ.", "Only the nearest neighbours are listed, so longer bonds may be left out.", "The remaining notes are on the crystal's structure and ground state.", "The gap in r²SCAN+rVV10 is typically 20 to 30% too narrow, by our tests."], "caution": "Some of these results are doubtful; see the notes after them.", "structure": {"cell": {"a": 11.509, "b": 3.539, "c": 4.241, "beta": 90.38}, "sites": [["V", "4i", 0.1483, 0, 0.1091], ["O", "2a", 0, 0, 0], ["O", "4i", 0.1467, 0, 0.4811], ["O", "4i", 0.3186, 0, 0.9988]], "relaxed_in": "r²SCAN+rVV10", "starting_structure": "a calculated one from the Materials Project"}, "values": {"host_band_gap_eV": 4.31, "stable_charges": [1, 0], "further_charges_may_be_stable": true, "transition_levels": [{"charges": "+1/0", "above_valence_band_eV": 2.31, "below_conduction_band_eV": 2.0}]}, "ground_state": {"method": "r²SCAN+rVV10", "program": "our DFT code", "energy_above_hull_meV_per_atom": 15, "magnetic_order": "none"}, "notes_on_the_results": {"notes": ["VASP then ran DD-RSH-CAM on three of the defect's structures and on the perfect cell, with the atoms held. Those are the states that were stable in r²SCAN or might become so, and the hybrid hasn't tested any other charge. The valence-band top is the perfect cell's highest level, moved by r²SCAN's step from its k-point to the true top, and the gap of 4.3 eV is DD-RSH-CAM's by our DFT code. DD-RSH-CAM's share of exact exchange falls from 100% at short range to 19% at long range, which is the inverse of the crystal's electronic permittivity, and is half way between at 0.4 Å. Where a band edge is made of d levels whose shell isn't full, DD-RSH-CAM's gap can be far too wide: by 1 to 3 eV in the monoxides from MnO to NiO (Liu et al., 2020, J. Phys.: Condens. Matter 32, 015502). In our tests it is 0.7 eV too wide in TiO₂, whose shell is empty, and in LiCoO₂, whose cobalt has no moment, it is 6.5 eV where HSE06 gives 4.2. Our DFT code then ran each of VASP's DD-RSH-CAM supercells again, with its own PAW files, starting from VASP's spins, and sought no other spin. The hybrid's energies and forces, the potentials for its size corrections and the perfect cell's levels are all our DFT code's. VASP's runs give only the shapes and heights of the defect's orbitals, which decide whether a state counts, and the atoms' shares of the spin.", "As the Fermi level rises through the gap, the defect's charge goes from +1 to 0. (+1/0) lies 2.31 eV above the valence-band top and 2.00 eV below the conduction-band bottom. No negative state was found to be stable in the gap (but no starting structure put a second electron into the first one's distortion).", "Counting from the valence-band top, the study from r²SCAN+rVV10's energies, in HSE06's gap of 3.1 eV, has (+1/0) at 2.62 eV. That puts (+1/0) 0.51 eV below HSE06's conduction-band bottom. That study's energy at a charge of 0 isn't plain r²SCAN's, whose self-interaction tends to spread a carrier. The trapped electron's energy is taken from its orbital, as calculated in the same structure without that carrier.", "At a charge of +1, it has 1 V at 1.75 Å, where O had 1 V at 1.58 Å. At a charge of 0, with one unpaired electron and 88% of the atoms' spin on one V, it has 1 V at 1.75 Å, where O had 1 V at 1.58 Å.", "At a charge of 0, DD-RSH-CAM leaves a force of 3.2 eV/Å, net of any in the perfect cell, on an atom, so that state might gain up to some tenths of an eV by relaxing. With self-interaction taken out, the study in r²SCAN traps an electron 0.51 eV from the conduction-band bottom, at a charge of 0. Methods can differ by half an eV or more on such a carrier, even on one structure.", "At a charge of −1 the extra electrons spread widely from each of the search's usual starting structures that settled in PBEsol, whose conduction band lies too low. So three distorted starting structures were relaxed again at a k-point where that band lies 0.13 eV higher. None gave a settled structure with those electrons localised in the gap. A DX centre isn't ruled out.", "The remaining notes are on the crystal's structure and ground state.", "The crystal's relaxation began in space group P-1 with 14 atoms in the primitive cell, and ended within 0.03 Å of the higher symmetry of space group C2/m.", "The crystal lies 15 meV per atom above another structure of this formula, one from our own calculations in space group P4/n."]}, "run_times": {"this_property": ["Our DFT code, r²SCAN DFPT permittivity and Born charges with their ground state (7 atoms, 200 k-points, further k-points of its own for the field's response): 8 s on 16 vCPUs (AMD EPYC).", "Our DFT code, RPA@r²SCAN dielectric matrix at one q-point with its ground state (7 atoms, 6 k-points, 775 empty bands, 150 eV screening cutoff): 9 s on 4 vCPUs (AMD EPYC).", "Our DFT code, DD-RSH-CAM single point (7 atoms, 120 k-points): 36 s on 16 vCPUs (AMD EPYC).", "Our DFT code, DD-RSH-CAM's screened stand-in single point with band energies (7 atoms, 120 k-points, bands at 3 k-points): 41 s on 16 vCPUs (AMD EPYC).", "Our DFT code, r²SCAN single point, 2 runs (7 atoms): 4 s (120 k-points) and 8 s (480 k-points) on 4 vCPUs (AMD EPYC).", "Our DFT code, r²SCAN single point with band energies, 3 runs (7 atoms): from 4 s (192 k-points, bands at 4 k-points) to 7 s (120 k-points, bands at 165 k-points) on 4 vCPUs, summing to 16 s.", "Our DFT code, HSE06 single point with band energies (7 atoms, 120 k-points, bands at 3 k-points): 30 s on 16 vCPUs (AMD EPYC).", "Our DFT code, r²SCAN DFPT Γ-point phonons, permittivity and Born charges with their ground state (7 atoms, 200 k-points, further k-points of its own for the field's response): 40 s on 4 vCPUs (Intel Xeon 6975P-C).", "pydefect, finite-size charge corrections, 13 runs: 2 to 3 s each on 4 vCPUs (AMD EPYC), summing to 33 s.", "Our DFT code, DD-RSH-CAM single point of a supercell, 4 runs (70 atoms, 1 k-point): from 2.9 min to 25 min (spin-polarised) on 4 vCPUs (Intel Xeon), summing to 45 min.", "Its runs, timed or not, include those on the perfect crystal, and the semilocal search for the defect's structures."]}}